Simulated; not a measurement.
{"title": "On bare amorphous Al₂O₃, HfCl₄ converts the oxide: one Al atom leaves with Cl ligands, and the rest of the reagent stays", "sort": "conversion", "process": "A model of a step in thermal atomic layer etching. Materials and reagents are varied systematically, so this pair needn't be a known or workable etch.", "surface": "bare amorphous Al₂O₃. The reacting atom is one of the top Al atoms, chosen for its low coordination. It starts with 3 O as neighbours.", "notation": "Each energy is that of its equation's right side less the left, so it's negative where energy is released. What isn't in square brackets is a gas.", "series": [{"series": "On oxides, HfCl₄ converts the oxide: a metal atom leaves with Cl ligands, and the rest of the reagent stays", "what_changes": "the surface", "here": "bare amorphous Al₂O₃"}, {"series": "On bare amorphous Al₂O₃, a reagent converts the oxide: one Al atom leaves with Cl ligands, and the rest of the reagent stays", "what_changes": "the reagent", "here": "HfCl₄"}, {"series": "On bare amorphous Al₂O₃, MCl₄ converts the oxide: one Al atom leaves with Cl ligands, and the rest of the reagent stays", "what_changes": "the central atom M", "here": "Hf"}], "method": {"slab": "The slab was cut from a glass that the learned potential PET-MAD-S 1.6 quenched from the melt, and that r²SCAN+rVV10 relaxed to zero stress. Its lower part is held, and carries three split water molecules. That potential placed the water, and annealed the slab, and r²SCAN+rVV10 then chose among several forms. For this record DFT relaxed all but the 52 held atoms of the slab's 99 (Al₃₆H₆O₅₇), in a periodic cell of 10.36 by 10.70 Å at 90° (1.11 nm²) that is 30 Å high.", "dft": "Plane-wave PAW DFT in our DFT code, with a cutoff of 570 eV (around which the plane waves fade out), the Γ point alone, Gaussian smearing of 0.02 eV and a dipole correction. Each gas is one molecule in a box, at the same cutoff. Structures were converged on r²SCAN+rVV10's own forces, to 0.03 eV/Å unless a doubt says otherwise, by our optimiser, in which a learned potential only chooses the next point. Each energy is then a single point with a search for lower electronic states, magnetic ones included. The values in HSE06-D3(BJ), rev-vdW-DF2, RPBE and ωB97M-V are such single points on r²SCAN+rVV10's structures, and not those methods' own minima or saddles. RPBE has no dispersion term, so can put a state that dispersion binds, as it does a large adsorbed molecule, far too high.", "search": "Each changed surface was searched with the potential PET-MAD-S 1.6, learned from r²SCAN without spin, with D3(BJ) added, in 432 relaxations from random starts, short hot dynamics, ligands placed anew and hops of anions. Only forms in which every ligand is whole and bonded to some metal atom or the new centre, and no other metal atom has moved by over 1.6 Å, were counted. Those counts include a deeper search, from new starts and with more moves of anions, for the surface with 1 Hf in place of its Al atom, and 1 Cl adsorbed. Molecules' shapes and spins were searched with the learned potential OrbMol-v2. DFT relaxed the lowest one or few of each, and its own lowest is given. A lower form may exist."}, "known_errors": ["This sort of step hasn't been checked against measurements on surfaces.", "A search with twice the effort and another seed led DFT to a form of one of the changed surfaces over 0.1 eV lower in 11 of 46 repeated cases (by up to 1.33 eV). Those repeats were made without any deeper search. On halides, slabs with 1.5 to 2.1 times the atoms changed 12 cases' energies by 0.076 eV on average (2.1% of their mean size), and by at most 0.22. VASP, on the same structures and where it found the same total moments, changed 26 cases' energies by 0.035 eV on average (1.3% of their mean size), and by at most 0.18. A finer k-mesh changed 24 cases' energies by 0.007 eV on average (0.2% of their mean size), and by at most 0.08.", "With two or more ligands on the atom, one search alone can miss a far lower form. ", "Molecules and crystals passed our check of the changes between like cases, against measured or tabulated enthalpies, which include the vibrations that these energies lack. r²SCAN+rVV10's mean errors, with their shares of the enthalpies' mean size, were 0.17 eV (5%) for 19 sublimations of halides, 0.10 eV (9%) for 13 gaseous dimers and adducts, 0.31 eV (33%) for 9 gas reactions that each exchange two to four F for Cl (half of it from InF₃ alone) and 0.33 eV (35%) for 4 reactions that form gaseous acetylacetonates. In the first two groups its values mostly lie above the enthalpies. On r²SCAN+rVV10's structures the four shares were 4, 8, 50 and 52% in HSE06-D3(BJ); 11, 10, 39 and 46% in rev-vdW-DF2; 43, 42, 41 and 53% in RPBE; 4, 5, 35 and 24% in ωB97M-V.", "Energies are electronic ones, extrapolated to no smearing, with no zero-point, thermal or entropy terms and no spin–orbit coupling. They hold for this slab and coverage, and the slab's size wasn't varied for this case.", "These are differences between minima. No barrier was calculated, nor any decomposition of the ligands, and each gas is the one written molecule, though some would condense or form larger ones.", "A conversion counts from the free reagent and the bare surface, so it includes the binding of all that stays. The merely adsorbed reagent may lie far lower, so a negative value doesn't show that the oxide is etched."], "doubts": ["This is one patch of 1.1 nm² of one glass, whose sites differ from each other and from other patches'."], "values": [{"quantity": "energy of the conversion", "definition": "[the starting surface] + HfCl₄ → [the surface with 1 Hf in place of its Al atom, and 1 Cl adsorbed] + AlCl₃", "eV": {"r²SCAN+rVV10": -0.07, "HSE06-D3(BJ)": -0.18, "rev-vdW-DF2": -0.05, "RPBE": -0.07, "ωB97M-V": -0.1}, "agreement": "The 4 methods with dispersion agree on the sign, and span 0.13 eV. RPBE, without dispersion, has the same sign as r²SCAN+rVV10."}], "states": {"about": "All of these are r²SCAN+rVV10's, unless a key names another method. An atom's number is its place in the cell, and a bonded neighbour is any atom within about 1.3 times the sum of the covalent radii. A slab's gap and edges are those of the whole thin slab at its k-points, surface states and underside included, so they aren't the material's own. Where a molecule has no bound empty level, its LUMO is a state of its box. The dipole is the whole cell's, and is positive where its positive end is on top. Numbers differ from state to state. Positions are those of the reacting atom, its ligands and their bonded neighbours, or of the atoms around a vacancy, with the vacuum along +z.", "each": [{"state": "the starting surface", "formula": "Al₃₆H₆O₅₇", "bonded_neighbours_Å": {"Al88": "O71 1.67, O82 1.67, O61 1.76"}, "bonds_that_tie_it_to_the_surface_Å": {"Al88": [1.67, 1.67, 1.76]}, "bader_charges_e": {"Al88": 2.54}, "gap_eV": {"r²SCAN+rVV10": 4.33, "HSE06-D3(BJ)": 5.39}, "band_edges_from_the_vacuum_eV": {"r²SCAN+rVV10": {"highest_filled": -7.2, "lowest_empty": -2.87}, "HSE06-D3(BJ)": {"highest_filled": -8.03, "lowest_empty": -2.64}}, "dipole_e_Å": -0.65, "positions_Å": "O61 0.70 5.59 14.79; O71 -1.60 6.80 16.09; O82 1.18 8.15 15.52; Al88 -0.02 6.99 15.59"}, {"state": "HfCl₄", "formula": "HfCl₄", "bonded_neighbours_Å": {"Hf1": "Cl5 2.30, Cl4 2.30, Cl2 2.30, Cl3 2.30"}, "bader_charges_e": {"Hf1": 2.39, "Cl5": -0.6}}, {"state": "the surface with 1 Hf in place of its Al atom, and 1 Cl adsorbed", "formula": "Al₃₅HfH₆O₅₇Cl", "other_starts_relaxed_by_dft_lie_higher_by_eV": [0.25, 0.31], "bonded_neighbours_Å": {"Hf99": "O71 1.88, O82 1.92, O61 2.01, Cl100 2.35"}, "bonds_that_tie_it_to_the_surface_Å": {"Hf99": [1.88, 1.92, 2.01]}, "ligands'_bonds_to_metal_atoms_Å": ["Cl: Cl100–Hf99 2.35"], "bader_charges_e": {"Hf99": 2.57, "Cl100": -0.68}, "gap_eV": {"r²SCAN+rVV10": 4.41, "HSE06-D3(BJ)": 5.48}, "band_edges_from_the_vacuum_eV": {"r²SCAN+rVV10": {"highest_filled": -7.62, "lowest_empty": -3.21}, "HSE06-D3(BJ)": {"highest_filled": -8.46, "lowest_empty": -2.97}}, "dipole_e_Å": -0.85, "positions_Å": "O61 0.74 5.53 14.84; O71 -1.70 6.81 16.17; O82 1.20 8.17 15.60; Hf99 0.17 6.73 16.35; Cl100 1.00 5.98 18.42"}, {"state": "AlCl₃", "formula": "AlCl₃", "bonded_neighbours_Å": {"Al1": "Cl3 2.07, Cl2 2.07, Cl4 2.07"}, "bader_charges_e": {"Al1": 2.44, "Cl2": -0.81, "Cl3": -0.81, "Cl4": -0.81}, "homo_lumo_gap_eV": {"r²SCAN+rVV10": 6.52, "HSE06-D3(BJ)": 7.15}, "positions_Å": "Al1 7.82 7.93 7.70; Cl2 9.74 7.46 7.12; Cl3 6.27 7.79 6.35; Cl4 7.44 8.53 9.64"}]}, "run_times": ["r²SCAN+rVV10 relaxation in our DFT code, with the learned potential PET-MAD choosing the steps, 4 runs (99 to 100 atoms): 60 to 86 s each on 16 vCPUs (AMD EPYC, Intel Xeon).", "r²SCAN+rVV10 single point in our DFT code, with a search for lower electronic states, 4 runs (99 to 100 atoms): 62 to 197 s each on 16 vCPUs (AMD EPYC, Intel Xeon).", "search for low forms with the learned potential PET-MAD and D3(BJ), 4 runs (100 to 101 atoms): 1,096 to 4,022 s each on 16 vCPUs (AMD EPYC, Intel Xeon).", "search for low forms with the learned potential PET-MAD and D3(BJ), 2 runs (99 atoms): 2,168 to 2,262 s each on 32 vCPUs (AMD EPYC).", "rev-vdW-DF2 single point in our DFT code, with a search for lower electronic states, 2 runs (99 to 100 atoms): 41 to 59 s each on 16 vCPUs (AMD EPYC, Intel Xeon).", "RPBE single point in our DFT code, with a search for lower electronic states, 2 runs (99 to 100 atoms): 29 to 36 s each on 16 vCPUs (AMD EPYC).", "HSE06-D3(BJ) single point in our DFT code, with a search for lower electronic states (99 atoms): 18 s on one H200.", "ωB97M-V single point in our DFT code, with a search for lower electronic states (99 atoms): 24 s on one H200.", "search for a molecule's low forms with the learned potential OrbMol-v2, 2 runs (4 to 5 atoms): 9 to 10 s each on 8 vCPUs (AMD EPYC, Intel Xeon).", "r²SCAN+rVV10 relaxation of a molecule in our DFT code, with the learned potential OrbMol-v2 choosing the steps, 2 runs (4 to 5 atoms): 15 to 17 s each on 16 vCPUs (AMD EPYC).", "r²SCAN+rVV10 single point of a molecule in our DFT code, with a search for lower electronic states, 2 runs (4 to 5 atoms): 30 to 41 s each on 8 vCPUs (AMD EPYC).", "rev-vdW-DF2 single point of a molecule in our DFT code, with a search for lower electronic states, 2 runs (4 to 5 atoms): 22 to 23 s each on 8 vCPUs (AMD EPYC).", "RPBE single point of a molecule in our DFT code, with a search for lower electronic states, 2 runs (4 to 5 atoms): 10 to 12 s each on 8 vCPUs (AMD EPYC).", "HSE06-D3(BJ) single point of a molecule in our DFT code, with a search for lower electronic states (5 atoms): 12 s on one H100.", "ωB97M-V single point of a molecule in our DFT code, with a search for lower electronic states (5 atoms): 16 s on one H200.", "HSE06-D3(BJ) single point in our DFT code, with a search for lower electronic states (100 atoms): 212 s on 16 vCPUs (Intel Xeon).", "ωB97M-V single point in our DFT code, with a search for lower electronic states (100 atoms): 441 s on 16 vCPUs (AMD EPYC).", "HSE06-D3(BJ) single point of a molecule in our DFT code, with a search for lower electronic states (4 atoms): 23 s on 8 vCPUs (AMD EPYC).", "ωB97M-V single point of a molecule in our DFT code, with a search for lower electronic states (4 atoms): 54 s on 8 vCPUs (AMD EPYC)."]}